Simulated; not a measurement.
{"formula": "Li2W2O7", "space_group": "P-1", "property": "effective masses", "method": {"name": "r²SCAN without spin–orbit coupling or phonons, as the bare bands' conductivity masses, averaged over each edge's carriers at 300 K", "program": "The DFT code and BoltzTraP2 26.3.1"}, "notes": ["A carrier's mass is the harmonic mean over directions.", "The distance to the next band is the least at one k-point, among the states within 0.1 eV of the edge.", "A density-of-states mass gives the effective density of states at 300 K, and can lie under the conductivity mass where a band isn't parabolic.", "Coordinates of k are in the reciprocal axes of the conventional cell.", "The remaining notes are on the crystal's structure and ground state.", "In a wide-gap oxide of Ti, V, Nb, Ta, Mo or W, the gap in r²SCAN is typically 0 to 15% below the measured edge of absorption, by our tests."], "caution": "Some of these results are doubtful; see the notes after them.", "values": {"electron_mass_mₑ": 8.6, "electron_masses_by_direction_mₑ": {"at 5° from a": 5.5, "at 20° from the normal to the ab plane": 7.8, "at 20° from [1−1−1]": 27}, "electron_density_of_states_mass_mₑ": 6.0, "effective_density_of_conduction_states_at_300_K_per_cm3": 3.7e+20, "conduction_bottom_at": "zone-boundary point k = (0.5, 0.5, 0.5)", "distance_to_the_next_conduction_band_eV": 0.17, "hole_mass_mₑ": 8.2, "hole_masses_by_direction_mₑ": {"at 5° from [101]": 3.8, "at 30° from the normal to the bc plane": 15, "at 16° from b": 29}, "hole_density_of_states_mass_mₑ": 11, "effective_density_of_valence_states_at_300_K_per_cm3": 9.5e+20, "valence_top_at": "zone-boundary point k = (0.5, 0.5, 0)", "distance_to_the_next_valence_band_eV": 0.01}, "structure": {"cell": {"a": 5.06, "b": 7.049, "c": 8.33, "alpha": 69.66, "beta": 77.44, "gamma": 84.82}, "sites": [["Li", "2i", 0.3093, 0.2394, 0.4046], ["Li", "2i", 0.1409, 0.5024, 0.7666], ["W", "2i", 0.1873, 0.9507, 0.8354], ["W", "2i", 0.3017, 0.7466, 0.3221], ["O", "2i", 0.0497, 0.1063, 0.6323], ["O", "2i", 0.0799, 0.7118, 0.8679], ["O", "2i", 0.1801, 0.9144, 0.0749], ["O", "2i", 0.1789, 0.5217, 0.3201], ["O", "2i", 0.3553, 0.6868, 0.5362], ["O", "2i", 0.3529, 0.2522, 0.7999], ["O", "2i", 0.4607, 0.0623, 0.266]], "relaxed_in": "r²SCAN", "starting_structure": "a calculated one from the Materials Project"}, "ground_state": {"method": "r²SCAN", "program": "dft", "energy_above_hull_meV_per_atom": 0, "magnetic_order": "none"}, "notes_on_the_results": {"notes": ["The remaining notes are on the crystal's structure and ground state.", "The crystal's relaxation moved far from the starting structure."], "on_the_method": {"known_error": "We have no test on bands as narrow as its electrons' and holes', whose masses depend strongly on the functional, and whose real carriers often hop as small polarons."}}, "run_times": {"this_property": ["r²SCAN single point with band energies, 5 runs (22 atoms, 45 k-points): from 8 s (bands at 42 k-points) to 19 s (bands at 320 k-points) on 16 vCPUs (AMD EPYC), summing to 74 s.", "BoltzTraP2, band interpolation and Boltzmann transport (22 atoms, 9 bands, 408 irreducible k-points): 9 s on 4 vCPUs (AMD EPYC).", "Together these used 20 vCPU-minutes."]}}